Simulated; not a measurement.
{"formula": "Cu2GeS3", "space_group": "Cc", "property": "sound speeds, the Debye temperature, and rough estimates of the thermal conductivity", "method": {"name": "Christoffel's equation for sound, starting from the crystal as relaxed in revPBE", "program": "dft", "run_in": "revPBE", "by_quantity": ["Debye temperature, longitudinal speed of sound, transverse speed of sound: revPBE, from the elastic constants"], "in_general": "The elastic constants, from strained cells in the ground state's own method, give the speeds and the Debye temperature. Cahill's model gives the conductivity of a glass, and Slack's formula a rough one for the crystal, with no scattering calculated and the anharmonicity guessed from Poisson's ratio. In our test on 51 measured crystals, with r²SCAN's elastic constants, Slack's was typically off by a factor of 2.6, either way. The ground state's own program gives the stresses. Our own scripts fit the elastic constants to them, and apply the published formulas."}, "values": {"longitudinal_sound_speed_of_a_polycrystal_in_km/s": 5.05, "shear_sound_speed_of_a_polycrystal_in_km/s": 2.76, "Debye_mean_of_the_sound_speeds_in_km/s": 3.05, "highest_sound_speed_in_any_direction_in_km/s": 5.47, "lowest_sound_speed_in_any_direction_in_km/s": 2.2, "acoustic_impedance_of_a_polycrystal_in_MRayl": 21.3, "Debye_temperature_from_the_elastic_constants_in_K": 338, "least_lattice_thermal_conductivity_at_300_K_by_Cahill's_model_in_W/(m_K)": 0.75, "lattice_thermal_conductivity_at_300_K_by_Slack's_formula_in_W/(m_K)": 3.5}, "structure": {"cell": {"a": 6.549, "b": 11.42, "c": 6.592, "beta": 109.16}, "sites": [["Cu", "4a", 0, 0.084, 0], ["Cu", "4a", 0.0079, 0.2514, 0.4995], ["Ge", "4a", 0.0216, 0.4124, 0.0183], ["S", "4a", 0.3814, 0.0831, 0.1319], ["S", "4a", 0.3841, 0.2478, 0.6277], ["S", "4a", 0.3869, 0.4152, 0.126]], "relaxed_in": "revPBE", "starting_structure": "a calculated one from the Materials Project"}, "notes_on_the_results": {"notes": ["Sound, from the elastic constants by the DFT code's revPBE: in a polycrystal 5.05 km/s lengthwise and 2.76 in shear, from a bulk modulus of 64.8 GPa, a shear modulus of 32.2 GPa and a density of 4.22 g/cm³. Its acoustic impedance is 21.3 MRayl.", "The three waves' speeds in km/s are 5.35, 2.96 and 2.48 along a; 5.33, 3.20 and 2.20 along b; 5.13, 2.84 and 2.50 along c. Over all directions they range from 2.20 to 5.47.", "Debye temperature: 338 K, from a mean speed of 3.05 km/s, which is over the single crystal's directions and weights the slowest waves most.", "Cahill's model gives 0.75 W/(m K) at 300 K for the conductivity that its lattice would have as a glass, which is roughly the least that it could have.", "Slack's formula gives 3.5 W/(m K) at 300 K, for 12 atoms in the primitive cell and a Grüneisen parameter of 1.69, which is only guessed from Poisson's ratio, 0.29. No scattering of phonons was calculated."]}, "run_times": {"this_calculation": ["revPBE relaxation in a fixed cell for the elastic constants, 8 runs (12 atoms, 11×11×11 k-mesh): from 2.4 min (6 steps) to 5.4 min (5 steps) on 16 vCPUs, summing to 31 min."]}}